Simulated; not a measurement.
{"formula": "YPt5Al2", "space_group": "I4/mmm", "property": "electric field gradients and quadrupole couplings", "method": {"name": "r²SCAN", "program": "dft", "known_error": "In our tests on 74 crystals, 83 quadrupole couplings of various elements lay typically 10% from the measured ones, and within 25% four times in five, though small ones can be far off."}, "notes": ["The gradients are for atoms at rest. Vzz is the tensor's principal value of largest size. A coupling is the size of eQVzz/h, for the isotope's tabulated quadrupole moment Q (Stone, IAEA, INDC(NDS)-0833, 2021). A site's number counts its element's sites in the structure's order.", "Spin–orbit coupling is left out, which can move the gradients at and beside Pt. In our tests it moved some heavy elements' by next to nothing, and Bi's in Bi₂Se₃ by over half."], "caution": "Some of these results are doubtful; see the notes after them.", "values": {"sites": {"Y": {"Vzz_1e21_V_per_m2": 0.07, "asymmetry": 0.0}, "Pt1": {"Vzz_1e21_V_per_m2": null}, "Pt2": {"Vzz_1e21_V_per_m2": null}, "Al": {"Vzz_1e21_V_per_m2": -0.47, "asymmetry": 0.0, "Vzz_axis": "along c", "isotope": "27Al", "quadrupole_coupling_size_MHz": 1.68, "highest_NQR_line_MHz": 0.504}}}, "structure": {"cell": {"a": 4.095, "c": 15.064}, "sites": [["Y", "2a", 0, 0, 0], ["Pt", "2b", 0, 0, 0.5], ["Pt", "8g", 0, 0.5, 0.1442], ["Al", "4e", 0, 0, 0.2521]], "relaxed_in": "r²SCAN", "starting_structure": "a calculated one from the Materials Cloud three-dimensional crystals database, as copied in the data set Massive Atomic Diversity"}, "ground_state": {"method": "r²SCAN", "program": "dft", "energy_above_hull_meV_per_atom": 0, "magnetic_order": "none"}, "notes_on_the_results": {"notes": ["In 10²¹ V/m², Vzz comes out as −16.9 (asymmetry 0.00) at Pt1 and −6.46 (asymmetry 0.85) at Pt2. That isn't given as a value, since it's what is left of large parts that cancel, on which our codes have disagreed.", "By Löwdin's projections, Al's p orbital along the axis of Vzz holds 0.86 electrons, and the two across it 0.74 each on average. These counts move charge from anions to cations, so they compare only between sites with like neighbours, and to about 0.03 electron. So small an imbalance says little about the gradient.", "At Y, a coarser mesh of k-points may change the gradient by up to a quarter, or by 0.04 × 10²¹ V/m² where it is small.", "Where the asymmetry is near 1, Vzz's sign and axis say little."]}, "run_times": {"this_property": ["r²SCAN single point with electric field gradients (8 atoms, 3,087 k-points): 13 s on 16 vCPUs (Intel Xeon).", "r²SCAN single point with electric field gradients (8 atoms, 1,728 k-points): 25 s on 4 vCPUs (Intel Xeon).", "r²SCAN single point (8 atoms, 800 k-points): 13 s on 4 vCPUs (AMD EPYC).", "Together these used 6.0 vCPU-minutes."]}}